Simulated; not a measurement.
{"formula": "K2SrCu(NO2)6", "space_group": "Fmmm", "property": "surface energy and band edges", "of": {"face": "(1 0 0)", "termination": "half a plane of K2O4, with N at 0.61 Å beneath it as cut"}, "method": {"name": "r²SCAN on a slab, with HSE06 for the band edges that are marked so", "program": "dft", "known_error": "Magnets with a gap are untested, and on ten faces of other crystals ionisation energies were on average 0.8 eV too low in r²SCAN and 0.4 eV off in HSE06, and up to 1.7 and 1.1 too low."}, "notes": ["The slab was started in the crystal's magnetic order, and no other was tried at the face.", "The moments are sizes, for each element's outermost atoms, however deep those lie. Each is within a sphere whose radius is about 0.4 of its atom's shortest bond, so a change in that bond at the face changes the value by that alone.", "The cut leaves half of one plane on each side, and a face that ends in a whole plane can have very different values.", "The cut breaks 21.2 K–O (3.02 to 3.13 Å) and 7.1 Sr–O (2.73 Å) bonds per nm², for the two new faces together.", "The slab's atoms weren't shaken in DFT, so any distortion that orders the orbitals at the face may have been missed. In our tests with a U on six faces whose ions have a choice of orbitals, shaking lowered two surface energies, by 12 and 23%.", "The slab is bare and stoichiometric. A learned potential (PET-OMat) chose its cut and starting positions, from which r²SCAN relaxed it, with its middle held. A reconstruction may have been missed.", "The remaining notes are on the crystal's structure and ground state.", "r²SCAN can choose the wrong magnetic order, or give one to a crystal that really has none."], "caution": "The crystal's structure or ground state is in some doubt; see the notes after the results.", "structure": {"cell": {"a": 10.367, "b": 10.401, "c": 10.905}, "sites": [["K", "8f", 0.25, 0.25, 0.25], ["Sr", "4a", 0, 0, 0], ["Cu", "4b", 0, 0, 0.5], ["N", "8g", 0.3042, 0, 0], ["N", "8h", 0, 0.3044, 0], ["N", "8i", 0, 0, 0.2876], ["O", "16m", 0, 0.1022, 0.2268], ["O", "16n", 0.2424, 0, 0.0977], ["O", "16o", 0.1028, 0.2428, 0]], "relaxed_in": "r²SCAN", "starting_structure": "a measured one from the Crystallography Open Database", "slab": {"atoms": 132, "thickness_A": 15.6, "surface_cell": {"a": 10.91, "b": 10.4, "gamma": 90.0}}}, "values": {"surface_energy_J_per_m2": 0.35, "ionisation_energy_eV": 4.91, "electron_affinity_eV": 4.12, "ionisation_energy_hse06_eV": 6.34, "electron_affinity_hse06_eV": 3.49, "gap_at_face_eV": 0.8, "tensile_surface_stress_averaged_over_directions_N_per_m": 0.1, "outer_atoms_move_out_from_slab_middle_A": {"K": -0.37, "O": -0.01}, "moment_within_spheres_of_topmost_atoms_μB": {"Cu": 0.53}, "their_moment_within_spheres_in_the_crystal_μB": {"Cu": 0.56}}, "ground_state": {"method": "r²SCAN", "program": "dft", "energy_above_hull_meV_per_atom": 141, "magnetic_order": "antiferromagnetic"}, "notes_on_the_results": {"notes": ["Another cut of this face gives 0.26 J/m², as the mean of its two sides.", "The remaining notes are on the crystal's structure and ground state.", "The spins lie 7.3 Å or more apart and hardly couple, so they would be paramagnetic at all but the lowest temperatures.", "Without a U, the gap in r²SCAN of a compound with moments on an open d shell can be several times too narrow."]}, "run_times": {"this_property": ["The learned potential PET-OMat, first guess at the structure, which DFT may not use (44 atoms): 9 s on 4 vCPUs (AMD EPYC).", "The learned potential PET-OMat, screening and relaxations of candidate slabs, 4 runs: from 4.0 min (at most 96 atoms, 1 face) to 14 min (at most 200 atoms, 5 faces) on 16 vCPUs, summing to 30 min.", "r²SCAN single point, 18 runs (spin-polarised): from 28 s (44 atoms, 63 k-points) to 3.5 min (132 atoms, 9 k-points, cell with vacuum) on 16 vCPUs (Intel Xeon), summing to 29 min.", "r²SCAN relaxation in a fixed cell, 8 runs (9 k-points, spin-polarised, cell with vacuum): from 66 s (44 atoms, 6 steps) to 5.7 min (132 atoms, 6 steps) on 16 vCPUs (Intel Xeon), summing to 26 min.", "r²SCAN single point with band energies, 6 runs (spin-polarised): from 18 s (44 atoms, 16 k-points, bands at 1 k-point) to 5.8 min (132 atoms, 9 k-points, bands at 12 k-points, cell with vacuum) on 16 vCPUs, summing to 17 min.", "HSE06 single point with band energies (44 atoms, 16 k-points, bands at 3 k-points, spin-polarised): 61 s on 32 vCPUs (Intel Xeon).", "HSE06 single point, 4 runs (spin-polarised, cell with vacuum): from 6.3 min (44 atoms, 9 k-points) to 10 min (88 atoms, 4 k-points) on 16 vCPUs (Intel Xeon), summing to 32 min.", "Together these used 36 vCPU-hours.", "These runs were for 4 cuts of its faces together."]}}